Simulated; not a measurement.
{"formula": "Zr2Pt2Al", "space_group": "P4/mbm", "property": "plasma frequency and Fermi velocity", "method": {"name": "r²SCAN", "program": "The DFT code and BoltzTraP2 26.3.1", "known_error": "In our tests on 28 metals, its plasma frequencies missed the measured ones by 13% in the median and were mostly too high, most of all in the magnets Fe and FeSn, at 1.7 and 2.6 times the measured."}, "notes": ["BoltzTraP2 interpolated the bands from 720 irreducible k-points. The sums over the Fermi surface are at 300 K, without spin–orbit coupling. The plasma frequency is Drude's, unscreened. All electrons are taken to have one mean free path λ, which isn't calculated. Correlations that make electrons heavier are left out."], "structure": {"cell": {"a": 7.363, "c": 3.461}, "sites": [["Zr", "4g", 0.171, 0.671, 0], ["Pt", "4h", 0.3671, 0.8671, 0.5], ["Al", "2b", 0, 0, 0.5]], "relaxed_in": "r²SCAN", "starting_structure": "a calculated one from the Alexandria database"}, "values": {"plasma_frequency_eV": 4.26, "rms_fermi_velocity_1e5_m_per_s": 4.87, "resistivity_times_mean_free_path_1e-16_ohm_m2": 14.4, "lowest_plasma_frequency_eV": 2.96, "highest_plasma_frequency_eV": 6.08, "resistivity_times_mean_free_path_along_best_axis_1e-16_ohm_m2": 7.99, "resistivity_times_mean_free_path_along_worst_axis_1e-16_ohm_m2": 24.1}, "ground_state": {"method": "r²SCAN", "program": "dft", "energy_above_hull_meV_per_atom": 125, "magnetic_order": "none"}, "notes_on_the_results": {"notes": ["The plasma frequency is 2.96 eV in the ab plane and 6.08 along c, with a root mean square of 4.26. On their own k-mesh, these sums have 0.55 states per eV and atom at the Fermi level.", "The resistivity times λ is 24.1 × 10⁻¹⁶ Ω m² in the ab plane and 7.99 along c, with a harmonic mean of 14.4."]}, "run_times": {"this_property": ["r²SCAN single point with band energies (10 atoms, 224 k-points, bands at 54 k-points): 28 s on 4 vCPUs (Intel Xeon).", "r²SCAN single point with band energies, 6 runs (10 atoms, 224 k-points): from 7 s to 30 s (both of those: bands at 320 k-points) on 16 vCPUs, summing to 79 s.", "BoltzTraP2, band interpolation and Boltzmann transport, 4 runs (10 atoms, 8 bands): from 3 s (54 irreducible k-points) to 6 s (720 irreducible k-points) on 4 vCPUs (AMD EPYC), summing to 16 s.", "Together these used 24 vCPU-minutes."]}}